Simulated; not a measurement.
{"formula": "Ba2MnAu3Sb4", "space_group": "P-4m2", "property": "band gap", "method": {"name": "HSE06, without phonons or spin–orbit coupling", "program": "dft", "known_error": "In our tests HSE06 closed several narrow gaps, of up to 0.3 eV, and an optical one of 0.75 eV. A zero can also be false where the real crystal has a lower symmetry."}, "notes": ["The run keeps the crystal's symmetry, so it could miss a gap that needs orbitals or charges to order.", "The remaining notes are on the crystal's structure and ground state.", "r²SCAN+rVV10 can give a metal moments that are too large, or that the real one lacks, and can choose the wrong order."], "values": {"band_gap_eV": 0.0}, "structure": {"cell": {"a": 4.825, "c": 11.321}, "sites": [["Ba", "2g", 0, 0.5, 0.2506], ["Mn", "1a", 0, 0, 0], ["Au", "1b", 0.5, 0.5, 0], ["Au", "2g", 0, 0.5, 0.6313], ["Sb", "1c", 0.5, 0.5, 0.5], ["Sb", "1d", 0, 0, 0.5], ["Sb", "2g", 0, 0.5, 0.8713]], "relaxed_in": "r²SCAN+rVV10", "starting_structure": "a calculated one from the Alexandria database"}, "ground_state": {"method": "r²SCAN+rVV10", "program": "dft", "energy_above_hull_meV_per_atom": 34, "band_gap_eV": 0.0, "band_gap_with_spin_orbit_eV": 0.0, "magnetic_order": "antiferromagnetic"}, "run_times": {"this_property": ["HSE06 single point with band energies (20 atoms, 32 k-points, bands at 6 k-points, spin-polarised): 1.7 min on 32 vCPUs (AMD EPYC).", "HSE06 single point (20 atoms, 32 k-points, spin-polarised): 63 s on 16 vCPUs (AMD EPYC).", "Together these used 72 vCPU-minutes."]}}